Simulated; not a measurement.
{"formula": "LiTaO3", "space_group": "R3c", "property": "lattice thermal conductivity", "of": {"temperature_K": 600}, "method": {"name": "the phonons' Boltzmann equation with three-phonon, four-phonon and isotope scattering, and wave-like tunnelling between branches, on forces from r²SCAN", "program": "The DFT code, phono3py 4.13 and FourPhonon 1.3, with our own scripts for the force constants", "known_error": "In our test of r²SCAN near 300 K on 7 crystals with such strongly damped phonons, it was typically a factor of 1.4 from the measured value, and mostly too low."}, "notes": ["The conductivity is a mean over directions, for the perfect lattice as it is at 0 K, whether or not that survives to this temperature.", "The force constants were fitted to the forces in 142 randomly displaced supercells, with Born charges found by perturbation theory with r²SCAN.", "The strongest bonds set the cubic forces' share, which says little of a loosely held atom.", "The carriers' medians are weighted by the heat that each mode carries, and that of the free path needn't be the product of the other two. These medians follow whichever modes still carry the heat, so more scattering can raise them.", "Branches are counted from the lowest at each wavevector.", "The phonons' mesh has 1,089 wavevectors, and a listed mode's share of the heat is that of all its equivalent wavevectors together. The modes nearest Γ also stand for the longer waves that the mesh misses, so their shares, and those of the lowest frequencies, depend on the mesh.", "Tunnelling between branches is in the conductivity, and is left out of the shares of the heat and of the medians. Tunnelling isn't calculated again for any figure in grains, with one isotope or without four-phonon scattering.", "The grains' walls are taken to scatter every phonon.", "Wavevectors q are in the reciprocal axes of the conventional cell.", "The values leave out spin–orbit coupling.", "The remaining notes are on the crystal's structure and ground state.", "In a wide-gap oxide of Ti, V, Nb, Ta, Mo or W, the gap in r²SCAN is typically 0 to 15% below the measured edge of absorption, by our tests.", "With spin–orbit coupling a gap in r²SCAN is usually too narrow, so it needn't be nearer the real one than the gap without."], "caution": "Some of these results are doubtful; see the notes after them.", "values": {"conductivity_W_per_m_K": 3.4, "conductivity_by_axis_W_per_m_K": {"a": 3.0, "b": 3.0, "c": 4.0}, "isotopically_pure_conductivity_W_per_m_K": 3.4, "conductivity_in_100_nm_grains_W_per_m_K": 2.9, "lattice_thermal_diffusivity_mm2_per_s": 0.92, "isochoric_heat_capacity_MJ_per_m3_K": 3.63, "heat_carriers": {"median_free_path_nm": 7.9, "median_speed_km_per_s": 3.1, "median_lifetime_ps": 2.5, "percent_of_heat_capacity_that_carries_half_the_heat": 1.3}, "frequency_below_which_heat_is_carried_cm-1": {"50%": 81, "90%": 238}, "percent_of_heat_by_frequency_cm-1": {"0 to 50": 28, "50 to 100": 40, "100 to 150": 19, "150 to 200": 3, "200 to 250": 1, "250 to 300": 1, "300 to 350": 2, "350 to 400": 1, "400 to 450": 2, "over 450": 5}, "percent_of_heat_by_branch": {"1": 26, "2": 30, "3": 28, "4": 2, "5": 2, "6": 2, "7 to 30": 11}, "modes_that_carry_the_most_heat": [{"branch": 3, "at": "q = (1/11, 0, 0)", "equivalent_wavevectors": 6, "frequency_cm-1": 40, "speed_km_per_s": 5.8, "lifetime_ps": 7.9, "percent_of_heat": 3.5}, {"branch": 2, "at": "q = (1/11, 0, 0)", "equivalent_wavevectors": 6, "frequency_cm-1": 26, "speed_km_per_s": 4.0, "lifetime_ps": 16, "percent_of_heat": 3.3}, {"branch": 1, "at": "q = (1/11, 0, 0)", "equivalent_wavevectors": 6, "frequency_cm-1": 23, "speed_km_per_s": 3.4, "lifetime_ps": 22, "percent_of_heat": 3.2}, {"branch": 3, "at": "q = (0, 0, 1/3)", "equivalent_wavevectors": 2, "frequency_cm-1": 49, "speed_km_per_s": 5.9, "lifetime_ps": 15, "percent_of_heat": 3.1}, {"branch": 2, "at": "q = (0, 1/11, 1/3)", "equivalent_wavevectors": 6, "frequency_cm-1": 35, "speed_km_per_s": 3.2, "lifetime_ps": 19, "percent_of_heat": 2.6}, {"branch": 3, "at": "q = (0, 1/11, 1/3)", "equivalent_wavevectors": 6, "frequency_cm-1": 65, "speed_km_per_s": 5.9, "lifetime_ps": 4.6, "percent_of_heat": 2.1}, {"branch": 1, "at": "q = (1/11, 0, 1/3)", "equivalent_wavevectors": 6, "frequency_cm-1": 35, "speed_km_per_s": 3.1, "lifetime_ps": 15, "percent_of_heat": 1.9}, {"branch": 3, "at": "q = (1/11, 0, 1/3)", "equivalent_wavevectors": 6, "frequency_cm-1": 62, "speed_km_per_s": 5.4, "lifetime_ps": 4.7, "percent_of_heat": 1.8}], "heat_capacity_weighted_anharmonic_linewidth_percent_of_frequency": 6.9, "that_linewidth_without_four_phonon_scattering_percent": 4.1, "cubic_forces_at_classical_thermal_displacements_percent_of_harmonic": 22, "four_phonon_percent_of_heat_carrying_phonons_scattering": 14, "tunnelling_percent_of_conductivity": 20}, "structure": {"cell": {"a": 5.137, "c": 13.801}, "sites": [["Li", "6a", 0, 0, 0], ["Ta", "6a", 0, 0, 0.2169], ["O", "18b", 0.0472, 0.3437, 0.2857]], "relaxed_in": "r²SCAN", "starting_structure": "a measured one from the Crystallography Open Database"}, "ground_state": {"method": "r²SCAN", "program": "dft", "energy_above_hull_meV_per_atom": 0, "magnetic_order": "none"}, "notes_on_the_results": {"notes": ["The conductivity would be 14% higher without four-phonon scattering, and unchanged in the relaxation-time approximation.", "Our own correction for the longest sound waves, which phono3py's mesh samples poorly, gives 9% of the conductivity.", "At 600 K its phonons are strongly damped. Heat then also shifts their frequencies, which is left out, and can change the value by a third or more.", "A separate calculation of its harmonic spectrum, by frozen waves, found no imaginary mode at its own wavevectors.", "The remaining notes are on the crystal's structure and ground state.", "Learned potentials relaxed some other structures of this formula and put them higher, and DFT didn't calculate them, so one may still be lower."]}, "run_times": {"this_property": ["Drawing of randomly displaced supercells: 1 s on 4 vCPUs (AMD EPYC).", "r²SCAN single point, 124 runs: from 7 s (30 atoms, 9 k-points) to 41 s (50 atoms, 9 k-points) on 4 vCPUs, summing to 51 min.", "r²SCAN single point, 22 runs (50 atoms, 12 k-points): 13 to 26 s each on 16 vCPUs, summing to 5.9 min.", "r²SCAN DFPT permittivity and Born charges with their ground state (10 atoms, 108 k-points, 144-point k-mesh for the field's response in a reduced basis): 64 s on 4 vCPUs (AMD EPYC).", "phono3py and FourPhonon, phonon Boltzmann transport with three-phonon scattering and randomly sampled four-phonon processes, after a fit of force constants to given forces (10 atoms, 1,089 three-phonon q-points): 4.8 min on 16 vCPUs (AMD EPYC).", "Together these used 6.3 vCPU-hours."]}}